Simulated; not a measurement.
{"formula": "ZnV3O7", "space_group": "Pnma", "property": "band gap", "method": {"name": "HSE06, without phonons or spin–orbit coupling", "program": "dft", "known_error": "In our tests on seven magnetic oxides of Ti or V, HSE06's gap was 0.9 to 2.2 eV wider than the measured one."}, "notes": ["The least direct gap is taken within one spin.", "HSE06's band edges were sought on its k-mesh, at points where the ground state's bands lie at or near their edges, and where its own levels pointed to a narrower gap. So a place that symmetry doesn't fix is usually taken from those bands, and is only rough.", "Excitations within a partly filled d shell can absorb light far below this gap.", "Coordinates of k are in the reciprocal axes of the conventional cell.", "The remaining notes are on the crystal's structure and ground state.", "r²SCAN+U can choose the wrong magnetic order, or give one to a crystal that really has none.", "A U can give moments to a compound with one d electron that really has none, as it does the metal SrVO₃, and VO₂, whose ions really pair."], "structure": {"cell": {"a": 9.985, "b": 10.087, "c": 5.322}, "sites": [["Zn", "4c", 0.0611, 0.25, 0.1165], ["V", "4c", 0.2818, 0.25, 0.7246], ["V", "8d", 0.1851, 0.5295, 0.7338], ["O", "4c", 0.4451, 0.25, 0.707], ["O", "8d", 0.0353, 0.5954, 0.7374], ["O", "8d", 0.2094, 0.1211, 0.9714], ["O", "8d", 0.219, 0.1145, 0.5016]], "relaxed_in": "r²SCAN+U (U = 1 eV on V)", "starting_structure": "a calculated one from the Alexandria database"}, "values": {"band_gap_eV": 3.35, "gap_type": "indirect", "valence_top_at": "Γ", "conduction_bottom_at": "near k = (0, 0, 0.29)", "least_direct_gap_eV": 3.39, "least_direct_gap_at": "near k = (0, 0, 0.25)", "sizes_of_the_largest_moments_within_atomic_spheres_μB": {"V": 0.72}}, "ground_state": {"method": "r²SCAN+U", "program": "dft", "energy_above_hull_meV_per_atom": 40, "band_gap_eV": 1.79, "magnetic_order": "ferromagnetic"}, "notes_on_the_results": {"notes": ["Both edges belong to the majority spin."]}, "run_times": {"this_property": ["HSE06 single point with band energies (44 atoms, 16 k-points, bands at 7 k-points, spin-polarised): 91 s on 32 vCPUs (AMD EPYC)."]}}